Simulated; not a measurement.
{"film": "amorphous In–Zn oxide (In:Zn = 1:5)", "defect": "two H in an oxygen vacancy", "method": "Plane-wave PAW DFT in VASP 6.6.1, with the potentials In_d, Ga_d_GW, Zn, O and H, at 450 eV, in a periodic amorphous cell of about 72 metal atoms, made self-consistent at the one k-point (¼, ¼, ¼). Each run begins with a rough one in PBEsol, which in a charged cell gives a BRMIX warning, as it starts from neutral atoms. Every run is a single point at a structure that r²SCAN relaxed in our DFT code, in a cell that a learned potential had quenched. A defect's structure is a minimum from a search about one site. It needn't be the lowest there, nor its charge the stable one. The cell has one defect for about 100 O, and a uniform background cancels any charge. Its O are matched to the perfect film's by the least movement, which also names any vacant site, and a distance from the defect is from the nearest of that site and its H. r²SCAN and LAK are meta-GGAs, and HSE06 is a screened hybrid. A shift is a core electron's binding energy, as XPS sees it, less its element's mean in the perfect cell. An initial-state shift has no hole, and is that of the depth of r²SCAN's 1s level, for the metals too. A shift with the hole comes from the cost in total energy of taking an electron from one atom's O 1s, In 3d, Ga 2p or Zn 2p shell and out of the cell, while the valence electrons relax, without spin, and the atoms and the other core electrons are held. That cost less the 1s level's depth is set against its mean over eight O, or two atoms of that metal, drawn at random from the perfect cell, and the difference is added to the initial-state shift. A defect's cell is aligned with the perfect one on the levels of the half of the atoms that lie furthest from the defect. The atoms described are any hydroxyl's O, the nearest metal to any H on metal and, where electrons are trapped, the nearby metal or pair of metals whose spheres gain most s electrons in r²SCAN. Beside an H, those must also match the metals that hold the electrons in our DFT code. If that leaves no O or no metal, the most changed one is added, which is that within 4 Å whose 1s level the defect moves most, up or down. In, Ga and Zn count as bonded to O within 2.65, 2.35 and 2.5 Å, and to H within 2.45, 2.2 and 2.25, and H to O within 1.3.", "film's_making": "The film is modelled by 6 cubic, periodic and stoichiometric cells of 150 atoms, with no surface and no hydrogen of their own. A learned potential cooled each from a melt, at 30 K/ps from 1,900 to 700 K, at no pressure. Most compositions were cooled more slowly, but those like this one then tend to crystallise. 2 more of this film's cells were dropped for beginning to crystallise. r²SCAN relaxed the cells to zero pressure, though a cube keeps a shear stress of about 1 GPa, and aged them: it put a vacancy (neutral, and +2) or a proton at each O, or a hydride beside each metal atom, relaxed, undid that and relaxed again, and kept any form that was over 0.04 eV lower with no O–O or metal–metal bond. A wider search can still find lower ones. A sputtered or ALD film isn't made so, and its structure may differ.", "known_errors": "An initial-state shift can have the wrong sign beside a defect: in our first 450 or so defects, r²SCAN's hole added 0.4 to 1.0 eV at a hydroxyl, and took 0.3 to 1.0 eV from a metal with trapped electrons, 0.2 ± 0.1 from a hydride's metal and 0.1 ± 0.2 from an O beside a vacancy. Beside a charged defect that was alone, with no free carriers, the shifts would be roughly 0.2 eV higher for each positive charge and lower for each negative one, which can be 100% of them, and that isn't added. The few drawn atoms leave the zero of the shifts with a hole unsure by about 0.04 eV, or 8% of a shift of 0.5 eV. In five defects' cells, a cutoff of 600 eV or four k-points moved r²SCAN's shifts by at most 0.01 eV, or 2% of their mean size. Between gases, such shifts were within about 5% of those of PySCF with all electrons, though each metal had only two or three gases. No larger cell was tried, and no second code has repeated a film.", "lab_check": "Against hydroxyls' measured O 1s shifts in eight crystalline hydroxides and oxyhydroxides, r²SCAN's were 14% (0.16 eV) off on average, mostly too small, which passes our bar of 25%. LAK's and HSE06's were 12% off. In amorphous InGaZnO₄, ZnGa₂O₄ and ZnAl₂O₄, seven separations of O 1s from a metal's line, less the same in that metal's own oxide, were 92% (0.23 eV) off in r²SCAN, which misses that bar, though the sources themselves scatter by 0.1 to 0.3 eV. The shifts of metal–metal bonds in GaSe and InSe had the right sign and were 33% too small, but are too few for a test. No shift at a vacancy or a hydride was checked.", "series": "XPS shifts: pairs of H in oxygen vacancies in amorphous In–Zn oxide (In:Zn = 1:5)", "cell": {"name": "cell 6, site 120", "atoms_with_no_defect": "In12 Zn60 O78", "side_Å": 12.22, "film's_density_g/cm³": 5.92}, "charge": "0", "hydrogen_is": "two H on metals", "metals_about_the_vacant_site_in_the_perfect_film": "Zn4", "atoms_within_4_Å_of_the_defect_or_described_below,_by_their_numbers_in_this_cell,_xyz_in_Å": "the vacant site: 2.18 1.82 0.34; H 149: 0.00 0.00 0.00; H 150: 2.05 2.01 0.60; Zn 65: 0.16 -0.11 1.62; Zn 41: 2.30 1.90 2.24; Zn 42: 0.91 3.18 0.27; Zn 18: -0.92 0.32 -1.37; Zn 38: 4.44 1.98 -0.01; Zn 53: 1.81 2.06 -2.06; O 87: 0.04 2.16 -1.24; O 90: 3.72 1.91 -1.81; Zn 32: -2.37 -1.21 0.35; O 133: 4.28 3.45 1.21; O 101: 1.74 -1.23 1.73; O 106: -1.55 -0.92 2.08; O 107: 1.15 -1.75 -1.88; O 142: -1.77 -1.76 -1.36; O 111: 0.50 1.31 2.98; O 131: -2.86 0.68 -0.25; O 117: 3.88 0.70 2.55; O 77: 1.59 5.10 0.38; O 135: 2.37 3.49 3.35; O 84: 4.91 0.06 -0.17; O 121: -0.78 3.72 1.04; In 4: 3.76 -1.04 1.19; Zn 67: -2.31 2.58 0.26; Zn 19: 3.57 5.18 0.74; Zn 33: 1.40 -3.12 0.96; O 80: 1.67 4.10 -2.43; In 10: -0.31 -3.20 -1.67; O 94: -1.96 0.33 -3.05; Zn 56: -0.82 2.77 2.75; Zn 24: 4.53 0.04 -2.16; Zn 29: -3.05 0.36 2.38; Zn 64: 4.58 3.46 3.22; Zn 26: 1.15 -1.07 -3.65; Zn 40: 4.33 3.73 -2.41", "atoms": [{"line": "O 1s of atom 107", "is": "the most changed O within 4 Å", "neighbours_(and_how_many_O_each_metal_has)": "Zn at 1.90 Å (4 O), Zn at 1.95 Å (4 O), In at 2.06 Å (5 O)", "from_the_defect_Å": 2.81, "in_the_perfect_film": "Zn at 1.97 Å (4 O), Zn at 2.04 Å (4 O), Zn at 2.07 Å (4 O), In at 2.13 Å (5 O)", "moved_from_there_Å": 0.34, "initial-state_shift_in_r²SCAN_eV": -0.68, "of_which_the_change_from_the_perfect_film_eV": -0.64, "shift_with_the_hole_eV": {"r²SCAN": -0.67, "LAK": -0.69, "HSE06": -0.68}}, {"line": "Zn 2p of atom 65", "is": "the nearest metal to an H on metal", "neighbours": "O at 1.94, 1.95 and 1.99 Å; H at 1.63 Å; nearest metal Zn at 3.00 Å", "from_the_defect_Å": 1.64, "in_the_perfect_film": "O at 1.99, 2.01, 2.01 and 2.04 Å; nearest metal Zn at 2.83 Å", "moved_from_there_Å": 0.62, "initial-state_shift_in_r²SCAN_eV": 0.13, "of_which_the_change_from_the_perfect_film_eV": 0.38, "shift_with_the_hole_eV": {"r²SCAN": -0.22, "LAK": -0.25, "HSE06": -0.23}}, {"line": "Zn 2p of atom 41", "is": "the nearest metal to an H on metal", "neighbours": "O at 1.94, 2.01 and 2.04 Å; H at 1.66 Å; nearest metal Zn at 2.73 Å", "from_the_defect_Å": 1.66, "in_the_perfect_film": "O at 1.96, 1.98, 2.00 and 2.01 Å; nearest metal Zn at 2.83 Å", "moved_from_there_Å": 0.13, "initial-state_shift_in_r²SCAN_eV": 0.76, "of_which_the_change_from_the_perfect_film_eV": 0.92, "shift_with_the_hole_eV": {"r²SCAN": 0.43, "LAK": 0.44, "HSE06": 0.44}}], "other_atoms_within_4_Å": {"columns": "the atom (and its neighbours), its distance from the defect in Å, its initial-state shift in r²SCAN, and the change in that from the perfect film, in eV", "rows": ["Zn 42 (3 O and 1 H, was 4 O) 1.67 0.83 0.82", "Zn 18 (4 O and 1 H, was 4 O) 1.68 0.34 0.37", "Zn 38 (4 O) 2.29 0.24 0.31", "Zn 53 (4 O) 2.44 0.10 -0.01", "O 87 (Zn4) 2.49 -0.14 -0.13", "O 90 (Zn4) 2.65 0.26 0.19", "Zn 32 (4 O) 2.68 -0.07 0.19", "O 133 (Zn4) 2.73 -0.09 0.10", "O 101 (InZn3) 2.75 -0.02 -0.07", "O 106 (InZn3) 2.75 -0.18 -0.16", "O 142 (InZn3) 2.85 -0.33 -0.12", "O 111 (Zn4) 2.93 0.33 0.36", "O 131 (InZn3, was InZn2) 2.95 -0.17 0.20", "O 117 (In2Zn2) 2.98 0.36 0.45", "O 77 (InZn3) 3.14 0.13 -0.08", "O 135 (Zn4) 3.14 0.21 0.14", "O 84 (In2Zn2) 3.30 0.24 -0.04", "O 121 (InZn3) 3.33 -0.09 0.22", "In 4 (5 O) 3.38 0.19 0.00", "Zn 67 (4 O, was 5 O) 3.47 0.13 0.25", "Zn 19 (4 O) 3.52 -0.31 -0.20", "Zn 33 (4 O) 3.56 0.00 -0.08", "O 80 (Zn4) 3.62 -0.27 -0.27", "In 10 (5 O) 3.62 -0.11 -0.17", "O 94 (Zn4) 3.64 -0.07 -0.04", "Zn 56 (4 O) 3.66 0.12 0.17", "Zn 24 (4 O) 3.87 0.43 -0.04", "Zn 29 (4 O) 3.88 -0.21 -0.20", "Zn 64 (5 O) 3.92 -0.54 0.04", "Zn 26 (4 O) 3.97 -0.58 -0.30", "Zn 40 (4 O) 3.98 0.28 -0.09"]}, "initial-state_shifts_in_r²SCAN_of_the_cell's_77_O": {"mean_change_from_the_perfect_film_of_the_16_within_4_Å_eV": 0.01, "greatest_eV": {"here": 0.52, "at_the_same_sites_in_the_perfect_film": 0.56}, "number_over_+0.8_eV": {"here": 0, "at_the_same_sites_in_the_perfect_film": 0}}, "mean_seconds_for_one_hole_on_16_vCPUs,_with_the_last_two_starting_from_r²SCAN's_orbitals": {"the start in PBEsol": 169, "r²SCAN": 238, "LAK": 354, "HSE06": 1901}, "run_times": ["r²SCAN ground state, with core levels and field gradients, in VASP, 2 runs (150 to 151 atoms): 397 to 516 s each on 16 vCPUs (AMD EPYC).", "single points with a core hole in r²SCAN, then LAK, then HSE06, in VASP, 3 runs (151 atoms): 2,358 to 2,963 s each on 16 vCPUs (AMD EPYC, Intel Xeon).", "LAK ground state, with core levels and field gradients, in VASP (151 atoms): 623 s on 16 vCPUs (AMD EPYC).", "HSE06 ground state, with core levels and field gradients, in VASP (151 atoms): 1,954 s on 16 vCPUs (AMD EPYC)."]}